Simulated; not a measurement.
{"series": "Ions by the loss of Cl from GeClIₙ, in the gas", "what_changes": "the number of I ligands, n", "about": "These values are gathered from the members' own records, and the series may have further members that aren't given here. A pair of members is compared in the methods that have both. The methods disagree on it if two put it in opposite orders, each by more than any stated margin, and it's otherwise too close to tell if one is within that margin. Signs are counted likewise. A percentage is null where the mean size is within the margin. Agreement between methods doesn't show that they're right.", "quantities": [{"quantity": "the threshold at 0 K of dissociative attachment, with the electron on what is lost, in eV", "methods_and_checks": ["A threshold is the least energy that an electron has to bring for the parts at rest, with no barrier or resonance calculated, and a negative one means that the step gives out energy. Single points in PySCF, in a triple-zeta basis with diffuse functions (quadruple zeta for CCSD(T)), on ωB97X-D3(BJ) structures, with a shared spin–orbit shift and, unless the value is vertical, zero-point energy. A member may never have been made. Each ion has the lowest form that any start reached. Other isomers weren't searched for, and may lie lower. Thresholds of attachment aren't checked against measurements."], "members": [{"member": "e⁻ + GeCl → Ge + Cl⁻", "note": "One determinant may give only part of the spin–orbit lowering of the free Ge, so thresholds that produce it may be too high.", "ωB97M-V": 0.48, "PBE0-D3(BJ)": 0.57, "r²SCAN-D4": 0.6, "B2GP-PLYP-D3(BJ)": 0.52, "CCSD(T)": 0.45}, {"member": "e⁻ + GeClI → GeI + Cl⁻", "ωB97M-V": 0.35, "PBE0-D3(BJ)": 0.42, "r²SCAN-D4": 0.41, "B2GP-PLYP-D3(BJ)": 0.4, "CCSD(T)": 0.36}, {"member": "e⁻ + GeClI2 → GeI2 + Cl⁻", "ωB97M-V": -1.38, "PBE0-D3(BJ)": -1.22, "r²SCAN-D4": -1.19, "B2GP-PLYP-D3(BJ)": -1.32, "CCSD(T)": -1.36}, {"member": "e⁻ + GeClI3 → GeI3 + Cl⁻", "ωB97M-V": -0.08, "PBE0-D3(BJ)": -0.09, "r²SCAN-D4": -0.18, "B2GP-PLYP-D3(BJ)": -0.04, "CCSD(T)": -0.01}], "agreement": {"margin": 0.05, "all methods": {"on_each_member's_sign": {"agree": 3, "disagree": 0, "too_close_to_tell": 1}, "on_each_pair's_order": {"agree": 6, "disagree": 0}}, "PBE0-D3(BJ) against ωB97M-V": {"on_each_member's_sign": {"agree": 4, "disagree": 0}, "on_each_pair's_order": {"agree": 6, "disagree": 0}, "mean_difference": 0.0775, "mean_absolute_difference_as_percent_of_the_mean_size": 14.4, "mean_absolute_difference_in_changes_between_members_as_percent_of_their_mean_size": 8.8}, "r²SCAN-D4 against ωB97M-V": {"on_each_member's_sign": {"agree": 4, "disagree": 0}, "on_each_pair's_order": {"agree": 6, "disagree": 0}, "mean_difference": 0.0675, "mean_absolute_difference_as_percent_of_the_mean_size": 20.5, "mean_absolute_difference_in_changes_between_members_as_percent_of_their_mean_size": 15.5}, "B2GP-PLYP-D3(BJ) against ωB97M-V": {"on_each_member's_sign": {"agree": 3, "disagree": 0, "too_close_to_tell": 1}, "on_each_pair's_order": {"agree": 6, "disagree": 0}, "mean_difference": 0.0475, "mean_absolute_difference_as_percent_of_the_mean_size": 8.3, "mean_absolute_difference_in_changes_between_members_as_percent_of_their_mean_size": 1.2}, "CCSD(T) against ωB97M-V": {"on_each_member's_sign": {"agree": 3, "disagree": 0, "too_close_to_tell": 1}, "on_each_pair's_order": {"agree": 6, "disagree": 0}, "mean_difference": 0.0175, "mean_absolute_difference_as_percent_of_the_mean_size": 5.7, "mean_absolute_difference_in_changes_between_members_as_percent_of_their_mean_size": 5.2}}}, {"quantity": "the threshold at 0 K of dissociative ionisation, in eV", "methods_and_checks": ["A threshold is the least energy that an electron has to bring for the parts at rest, with no barrier or resonance calculated, and a negative one means that the step gives out energy. Single points in PySCF, in a triple-zeta basis with diffuse functions (quadruple zeta for CCSD(T)), on ωB97X-D3(BJ) structures, with a shared spin–orbit shift and, unless the value is vertical, zero-point energy. A member may never have been made. Each ion has the lowest form that any start reached. Other isomers weren't searched for, and may lie lower. The check that follows covers only the members that are marked as within it. On 16 measured thresholds of dissociative ionisation (of halomethanes, three hydrides and three carbonyls), ωB97M-V is off by a mean of 0.25 eV (2.1%), which passes the limit of 3% that was set beforehand, as do its trends."], "members": [{"member": "e⁻ + GeCl → Ge⁺ + Cl + 2 e⁻", "ωB97M-V": 11.73, "PBE0-D3(BJ)": 11.92, "r²SCAN-D4": 12.12, "B2GP-PLYP-D3(BJ)": 11.75, "CCSD(T)": 11.77}, {"member": "e⁻ + GeClI → GeI⁺ + Cl + 2 e⁻", "ωB97M-V": 11.14, "PBE0-D3(BJ)": 11.19, "r²SCAN-D4": 11.28, "B2GP-PLYP-D3(BJ)": 11.06, "CCSD(T)": 11.07}, {"member": "e⁻ + GeClI2 → GeI2⁺ (rearranged) + Cl + 2 e⁻", "note": "GeI2⁺ has 1 new I–I contact at a bonding distance (3.13 Å). So this value isn't comparable with an intact ion's.", "ωB97M-V": 11.11, "PBE0-D3(BJ)": 11.11, "r²SCAN-D4": 11.22, "B2GP-PLYP-D3(BJ)": 11.03, "CCSD(T)": 11.09}, {"member": "e⁻ + GeClI3 → GeI3⁺ + Cl + 2 e⁻", "ωB97M-V": 11.16, "PBE0-D3(BJ)": 11.06, "r²SCAN-D4": 11.05, "B2GP-PLYP-D3(BJ)": 10.99, "CCSD(T)": 11.06}], "agreement": {"margin": 0.05, "all methods": {"on_each_member's_sign": {"agree": 4, "disagree": 0}, "on_each_pair's_order": {"agree": 3, "disagree": 0, "too_close_to_tell": 3}}, "PBE0-D3(BJ) against ωB97M-V": {"on_each_member's_sign": {"agree": 4, "disagree": 0}, "on_each_pair's_order": {"agree": 3, "disagree": 0, "too_close_to_tell": 3}, "mean_difference": 0.035, "mean_absolute_difference_as_percent_of_the_mean_size": 0.8, "mean_absolute_difference_in_changes_between_members_as_percent_of_their_mean_size": 48.9}, "r²SCAN-D4 against ωB97M-V": {"on_each_member's_sign": {"agree": 4, "disagree": 0}, "on_each_pair's_order": {"agree": 3, "disagree": 0, "too_close_to_tell": 3}, "mean_difference": 0.132, "mean_absolute_difference_as_percent_of_the_mean_size": 1.7, "mean_absolute_difference_in_changes_between_members_as_percent_of_their_mean_size": 81.4}, "B2GP-PLYP-D3(BJ) against ωB97M-V": {"on_each_member's_sign": {"agree": 4, "disagree": 0}, "on_each_pair's_order": {"agree": 3, "disagree": 0, "too_close_to_tell": 3}, "mean_difference": -0.0775, "mean_absolute_difference_as_percent_of_the_mean_size": 0.8, "mean_absolute_difference_in_changes_between_members_as_percent_of_their_mean_size": 30.3}, "CCSD(T) against ωB97M-V": {"on_each_member's_sign": {"agree": 4, "disagree": 0}, "on_each_pair's_order": {"agree": 3, "disagree": 0, "too_close_to_tell": 3}, "mean_difference": -0.0375, "mean_absolute_difference_as_percent_of_the_mean_size": 0.5, "mean_absolute_difference_in_changes_between_members_as_percent_of_their_mean_size": 25.0}}}, {"quantity": "the threshold at 0 K of dissociative attachment, with the electron on what remains, in eV", "methods_and_checks": ["A threshold is the least energy that an electron has to bring for the parts at rest, with no barrier or resonance calculated, and a negative one means that the step gives out energy. Single points in PySCF, in a triple-zeta basis with diffuse functions (quadruple zeta for CCSD(T)), on ωB97X-D3(BJ) structures, with a shared spin–orbit shift and, unless the value is vertical, zero-point energy. A member may never have been made. Each ion has the lowest form that any start reached. Other isomers weren't searched for, and may lie lower. Thresholds of attachment aren't checked against measurements."], "members": [{"member": "e⁻ + GeCl → Ge⁻ + Cl", "ωB97M-V": 2.91, "PBE0-D3(BJ)": 2.78, "r²SCAN-D4": 2.73, "B2GP-PLYP-D3(BJ)": 2.87, "CCSD(T)": 2.7}, {"member": "e⁻ + GeClI → GeI⁻ + Cl", "ωB97M-V": 2.48, "PBE0-D3(BJ)": 2.42, "r²SCAN-D4": 2.39, "B2GP-PLYP-D3(BJ)": 2.48, "CCSD(T)": 2.36}, {"member": "e⁻ + GeClI2 → GeI2⁻ + Cl", "ωB97M-V": 0.3, "PBE0-D3(BJ)": 0.4, "r²SCAN-D4": 0.44, "B2GP-PLYP-D3(BJ)": 0.36, "CCSD(T)": 0.27}, {"member": "e⁻ + GeClI3 → GeI3⁻ + Cl", "ωB97M-V": -0.31, "PBE0-D3(BJ)": -0.24, "r²SCAN-D4": -0.25, "B2GP-PLYP-D3(BJ)": -0.22, "CCSD(T)": -0.26}], "agreement": {"margin": 0.05, "all methods": {"on_each_member's_sign": {"agree": 4, "disagree": 0}, "on_each_pair's_order": {"agree": 6, "disagree": 0}}, "PBE0-D3(BJ) against ωB97M-V": {"on_each_member's_sign": {"agree": 4, "disagree": 0}, "on_each_pair's_order": {"agree": 6, "disagree": 0}, "mean_difference": -0.005, "mean_absolute_difference_as_percent_of_the_mean_size": 6.0, "mean_absolute_difference_in_changes_between_members_as_percent_of_their_mean_size": 6.9}, "r²SCAN-D4 against ωB97M-V": {"on_each_member's_sign": {"agree": 4, "disagree": 0}, "on_each_pair's_order": {"agree": 6, "disagree": 0}, "mean_difference": -0.0175, "mean_absolute_difference_as_percent_of_the_mean_size": 7.8, "mean_absolute_difference_in_changes_between_members_as_percent_of_their_mean_size": 9.4}, "B2GP-PLYP-D3(BJ) against ωB97M-V": {"on_each_member's_sign": {"agree": 4, "disagree": 0}, "on_each_pair's_order": {"agree": 6, "disagree": 0}, "mean_difference": 0.0275, "mean_absolute_difference_as_percent_of_the_mean_size": 3.2, "mean_absolute_difference_in_changes_between_members_as_percent_of_their_mean_size": 3.8}, "CCSD(T) against ωB97M-V": {"on_each_member's_sign": {"agree": 4, "disagree": 0}, "on_each_pair's_order": {"agree": 6, "disagree": 0}, "mean_difference": -0.0775, "mean_absolute_difference_as_percent_of_the_mean_size": 6.8, "mean_absolute_difference_in_changes_between_members_as_percent_of_their_mean_size": 7.3}}}]}